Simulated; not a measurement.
{"material": "amorphous Si₇₂Ba₂₈ oxide", "nominal_atomic_percent": {"Ba": 10.29, "O": 63.24, "Si": 26.47}, "how_its_cells_were_made": "The learned potential PET-MAD-S 1.6 cooled 6 melts of about 98 atoms (starting temperature 3900 to 4300 K) at 86 to 95 K/ps, with its pressure corrected to DFT's, to 45% of their starting temperature, and then to 300 K in a few ps. VASP, in r²SCAN+rVV10 without spin, then relaxed each glass's atoms and volume at 0 K. Springs kept the hot anions from pairing. So fast a quench leaves more disorder than a real glass has, and the composition may really crystallise or unmix.", "cell": "Number 3 of 6. One cell's values scatter about the glass's.", "atoms_in_the_cell": {"Ba": 10, "O": 62, "Si": 26}, "structure": {"method": "A learned potential's quench, last relaxed in r²SCAN+rVV10 by our DFT code.", "cubic_cell_side_angstrom": 11.34, "positions_angstrom": {"Ba": [[11.05, 1.82, 1.92], [2.73, 7.22, 5.98], [10.52, 1.42, 5.86], [5.52, 10.88, 7.04], [1.63, 10.23, 8.69], [10.17, 5.32, 6.99], [3.01, 3.39, 7.77], [9.03, 10.66, 9.41], [3.33, 2.91, 3.35], [3.96, 0.6, 11.16]], "O": [[10.7, 9.24, 0.69], [2.76, 6.23, 0.88], [5.47, 5.61, 2.35], [0.72, 3.86, 3.33], [9.23, 1.46, 3.61], [5.52, 7.91, 8.15], [4.2, 9.75, 9.4], [6.33, 4.09, 5.17], [1.87, 2.1, 5.62], [5.43, 6.6, 4.73], [9.27, 4.64, 10.63], [11.08, 6.09, 9.59], [1.61, 8.4, 1.74], [7.55, 10.76, 3.35], [1.42, 10.75, 5.85], [7.08, 1.42, 5.23], [0.38, 11.32, 3.51], [1.17, 5.24, 5.64], [4.88, 5.32, 11.05], [2.5, 4.71, 10.15], [11.24, 3.3, 8.02], [1.29, 2.37, 10.03], [6.93, 6.06, 6.85], [3.77, 0.45, 5.01], [10.37, 6.56, 0.78], [0.33, 4.33, 0.21], [8.42, 2.62, 0.79], [3.12, 0.63, 7.49], [6.23, 2.72, 7.31], [11.17, 0.67, 8.49], [3.63, 7.14, 9.78], [1.55, 10.56, 0.01], [8.38, 8.2, 0.23], [6.74, 1.85, 2.75], [5.13, 9.95, 4.02], [10.51, 8.7, 9.04], [9.42, 7.92, 5.4], [7.48, 3.07, 9.63], [6.47, 0.86, 0.27], [4.34, 5.26, 6.61], [10.76, 6.2, 4.0], [2.5, 2.92, 0.92], [7.21, 5.92, 0.53], [2.6, 9.76, 3.85], [1.96, 6.25, 3.37], [5.98, 3.45, 1.01], [0.32, 8.72, 4.4], [9.55, 8.14, 2.74], [4.85, 2.32, 9.42], [6.92, 0.64, 8.69], [9.99, 2.14, 10.19], [1.24, 7.51, 7.93], [5.88, 8.1, 10.78], [8.68, 3.33, 6.26], [3.8, 0.45, 2.42], [9.2, 10.49, 6.49], [3.99, 7.68, 2.73], [1.19, 8.06, 10.54], [7.56, 6.71, 9.39], [7.14, 9.16, 5.33], [8.02, 8.4, 7.56], [6.57, 8.13, 2.92]], "Si": [[7.72, 1.03, 3.74], [4.76, 8.29, 9.58], [6.66, 9.51, 3.82], [3.42, 5.9, 10.79], [1.71, 3.57, 11.07], [0.79, 5.25, 4.07], [2.54, 7.17, 2.17], [5.91, 5.02, 0.9], [10.37, 7.77, 4.09], [6.33, 2.14, 8.88], [5.73, 5.44, 5.87], [6.88, 2.08, 1.16], [8.74, 3.11, 10.6], [10.62, 5.43, 10.99], [1.08, 10.17, 4.3], [3.82, 10.84, 3.66], [11.25, 2.14, 9.1], [2.49, 0.7, 6.02], [0.98, 9.15, 0.41], [7.25, 7.22, 10.91], [6.99, 7.23, 7.96], [9.74, 8.02, 1.12], [7.18, 2.91, 6.0], [8.56, 9.09, 6.17], [0.3, 7.61, 9.22], [5.4, 7.01, 3.16]]}}, "density": {"method": "The volume that VASP's r²SCAN+rVV10 gave after the learned potential's quench.", "known_error": "It was 4% from the measured density (root mean square) in 45 oxide glasses and dense films.", "g_per_cm3": 3.52}, "thermal_conductivity": {"method": "Calculated by the harmonic theory of Allen and Feldman, in r²SCAN+rVV10 without spin, by our plane-wave PAW DFT code. That relaxed the cell's atoms again at its volume, to 0.003 eV/Å, and found its force constants by perturbation theory, at 500 eV and Γ. They were interpolated to 4×4×4 wavevectors, with the long-ranged forces of the Born charges. A mode's diffusivity sums its couplings to the others by the heat flux, and we gave that sum's delta function a Gaussian's standard deviation of 1.4 meV, which is four spacings of the lower half of the modes. The modes have Bose–Einstein statistics, and the structure is frozen at every temperature. Anharmonicity, the long free paths of sound waves, any electrons' heat and a film's interfaces are left out.", "known_error": "It usually reads low, and it failed its check on films. For about 55 bulk oxide glasses at room temperature, it gave a median 0.8 of the measured value, and 0.65 to 1.1 for eight in ten. About a quarter of those were measured as diffusivities, which we multiplied by our own heat capacities. For 19 oxide and nitride films the median was 0.8 too, but that range was 0.5 to 1.6, and it predicted the changes between one laboratory's films no better than assuming none. In–Zn and In–Ga–Zn oxides read 0.45 to 0.75, and no oxide of Hf or Zr could be checked. Other temperatures are nearly unchecked, and the cold values can be much lower still, as Si₃N₄'s was at 100 K.", "at_300_k_w_per_m_k": 0.65, "along_x_y_and_z_at_300_k_w_per_m_k": [0.739, 0.525, 0.685], "by_temperature_w_per_m_k": {"100 K": 0.353, "150 K": 0.466, "200 K": 0.545, "250 K": 0.604, "300 K": 0.65, "400 K": 0.713, "500 K": 0.754, "600 K": 0.782}}, "dielectric_response": {"method": "Perturbation theory in r²SCAN+rVV10 by our DFT code, on a shifted 2×2×2 mesh, with the ions' part from the harmonic modes at Γ. One soft mode can dominate that part in a cell.", "known_error": "These weren't themselves checked against measurements. In 356 oxide cells both constants were a median 2% above those of a method in VASP, whose static constant erred by about 25% against measured oxides. That one was 1.6 to 1.8 times too high for five of nine films with much La or Zr, and only 0.4 to 0.6 of the four highest measured constants, those of Nb₂O₅, SrTa₂O₆, LaLuO₃ and a bismuth borate.", "electronic_dielectric_constant": 2.61, "static_dielectric_constant": 7.46, "mean_born_charges_e": {"Ba": 2.61, "O": -1.76, "Si": 3.18}}, "run_times": ["r²SCAN+rVV10 relaxation, perturbation theory with a field and Allen–Feldman sums in our DFT code (98 atoms): 457 s on 16 vCPUs (AMD EPYC)."]}